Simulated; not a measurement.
{"formula": "C4H14F5InN2", "space_group": "Ibam", "property": "Seebeck coefficient against doping and temperature", "of": {"carriers": "electrons"}, "method": {"name": "Boltzmann equation at a constant relaxation time, on r²SCAN's bands with spin–orbit coupling and without rVV10", "program": "The DFT code and BoltzTraP2 26.3.1", "known_error": "In our only tests with gaps over 1 eV in r²SCAN, on three oxides and TiCoSb, whose gaps reach 2.2 eV, it fell short of all 14 measured coefficients, typically by a third."}, "notes": ["BoltzTraP2 interpolated the bands from 93 k-points that symmetry leaves distinct, and misses further points near the edges by about 2 meV.", "Each mass is that of one parabolic band with as many electrons and the same conductivity or Seebeck coefficient.", "The values without an axis are for grains of all orientations side by side.", "While one sign of carrier conducts, the coefficient depends on how the relaxation time changes with energy, and not on its length. The second set of values has scattering in proportion to the density of states, which in doped crystals missed measurements by more, nearly always falling short, and sometimes had the wrong sign.", "The highest power factor is sought among the dopings of 10¹⁷ to 10²¹ per cm³ that give the coefficient the carriers' own sign, and leave the Fermi level within 0.5 eV of the gap.", "Doping only moves the Fermi level in the static crystal's bands, which is crude at 10²¹ per cm³. Phonon drag and polarons are left out, and whether the crystal can be so doped or so heated isn't calculated.", "The remaining notes are on the crystal's structure and ground state.", "The gap in r²SCAN+rVV10 is typically 20 to 30% too narrow, by our tests."], "structure": {"cell": {"a": 9.047, "b": 11.258, "c": 8.484}, "sites": [["N", "8j", 0.2136, 0.2832, 0], ["H", "8j", 0.205, 0.1929, 0], ["H", "16k", 0.0065, 0.3044, 0.1047], ["H", "16k", 0.1392, 0.4999, 0.1037], ["H", "16k", 0.2302, 0.1896, 0.3991], ["In", "4a", 0, 0, 0.25], ["C", "8j", 0.0641, 0.337, 0], ["C", "8j", 0.0761, 0.4713, 0], ["F", "4c", 0, 0, 0], ["F", "16k", 0.1604, 0.1296, 0.2414]], "relaxed_in": "r²SCAN+rVV10", "starting_structure": "a measured one from the Crystallography Open Database"}, "values": {"net_doping_per_cm3": [1e+18, 1e+19, 1e+20, 1e+21], "seebeck_coefficient_microvolt_per_K": {"300 K": [-556, -359, -174, -45], "600 K": [-645, -447, -253, -82], "900 K": [-689, -491, -294, -108]}, "seebeck_coefficient_with_scattering_by_density_of_states_microvolt_per_K": {"300 K": [-500, -304, -127, -43], "600 K": [-597, -399, -210, -81], "900 K": [-658, -460, -268, -111]}, "seebeck_coefficient_by_axis_microvolt_per_K": {"a": {"300 K": [-560, -363, -178, -44], "600 K": [-647, -449, -254, -73], "900 K": [-684, -486, -288, -89]}, "b": {"300 K": [-541, -344, -158, -32], "600 K": [-622, -424, -230, -58], "900 K": [-661, -463, -266, -75]}, "c": {"300 K": [-561, -364, -179, -48], "600 K": [-653, -455, -261, -90], "900 K": [-699, -501, -304, -118]}}, "conductivity_over_relaxation_time_1e18_per_ohm_m_s": {"300 K": [0.021, 0.21, 2.1, 18], "600 K": [0.02, 0.2, 2.0, 18], "900 K": [0.019, 0.19, 1.9, 17]}, "conductivity_over_relaxation_time_by_axis_1e18_per_ohm_m_s": {"a": {"300 K": [0.0079, 0.079, 0.8, 7.4], "600 K": [0.0078, 0.078, 0.77, 7.0], "900 K": [0.0073, 0.073, 0.73, 6.4]}, "b": {"300 K": [0.018, 0.18, 1.7, 10], "600 K": [0.015, 0.15, 1.4, 9.7], "900 K": [0.012, 0.12, 1.2, 8.7]}, "c": {"300 K": [0.038, 0.39, 3.9, 37], "600 K": [0.039, 0.39, 3.9, 37], "900 K": [0.038, 0.38, 3.8, 37]}}, "fermi_level_above_the_conduction_band_bottom_eV": {"300 K": [-0.1, -0.04, 0.04, 0.2], "600 K": [-0.26, -0.14, -0.01, 0.2], "900 K": [-0.44, -0.26, -0.07, 0.19]}, "conductivity_mass_in_electron_masses": {"300 K": [1.3, 1.3, 1.3, 1.5], "600 K": [1.4, 1.4, 1.4, 1.6], "900 K": [1.5, 1.5, 1.5, 1.6]}, "seebeck_mass_in_electron_masses": {"300 K": [1.6, 1.6, 1.6, 1.5], "600 K": [1.6, 1.6, 1.6, 1.4], "900 K": [1.5, 1.5, 1.5, 1.3]}, "highest_power_factor_over_relaxation_time_1e10_W_per_m_K2_s": {"300 K": 6.8, "600 K": 16, "900 K": 24}, "doping_at_that_power_factor_per_cm3": {"300 K": 2e+20, "600 K": 4e+20, "900 K": 5e+20}, "seebeck_coefficient_at_that_power_factor_microvolt_per_K": {"300 K": -130, "600 K": -154, "900 K": -168}, "gap_of_these_bands_eV": 6.31}, "ground_state": {"method": "r²SCAN+rVV10", "program": "dft", "energy_above_hull_meV_per_atom": 51, "magnetic_order": "none"}, "notes_on_the_results": {"notes": ["The bands have a gap of 6.31 eV, against a gap of 6.31 eV without spin–orbit coupling.", "Within 0.3 eV of their bottom, the conduction bands have minima at Γ (one valley)."]}, "run_times": {"this_property": ["r²SCAN single point (52 atoms, 3×3×3 k-mesh): 11 s on 4 vCPUs (AMD EPYC).", "r²SCAN single point (52 atoms, 96 k-points): 11 s on 16 vCPUs (AMD EPYC).", "r²SCAN single point with band energies, 2 runs (52 atoms, 3×3×3 k-mesh): 16 s (bands at 15 k-points) and 18 s (bands at 56 k-points) on 16 vCPUs.", "r²SCAN+SOC single point with band energies, 2 runs (52 atoms, 3×3×3 k-mesh): 25 s (bands at 22 k-points) and 74 s (bands at 111 k-points) on 16 vCPUs (Intel Xeon).", "BoltzTraP2, band interpolation and Boltzmann transport (52 atoms, 26 bands, 93 irreducible k-points): 7 s on 4 vCPUs (AMD EPYC).", "BoltzTraP2, band interpolation and search for valleys (52 atoms, 26 bands, 93 irreducible k-points): 3 s on 4 vCPUs (AMD EPYC).", "Together these used 40 vCPU-minutes."]}}